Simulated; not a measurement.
{"fragment": "Ir", "formula": "Ir", "covered_by": "O*, 8 in the cell, or 7.8 a nm²", "face": "Ir(111)", "about": "Part of a network of reactions for the thermal atomic layer deposition of Ir on itself. The slab was cut from the crystal at rev-vdW-DF2's lattice (a = 3.859 Å), and is 11.1 Å thick, with its lowest 67% of atoms held. In rev-vdW-DF2's tests of this slab with Cl, CO and an adatom, a finer k-mesh than the energies' moved an energy of adsorption by up to 0.02 eV (1.0%), a wider cell (where the site was the same) by 0.05 eV (2.3%), and more held layers by 0.06 eV (2.9%), where the percentages are of those energies' mean size.", "method": "Plane-wave PAW DFT in our DFT code. rev-vdW-DF2 made the structures and vibrations, from starts that learned potentials proposed, and r²SCAN+rVV10, optB88-vdW and RPBE are single points on those structures. optB88-vdW is close kin to rev-vdW-DF2, so their agreement shows little. RPBE has no dispersion, so it binds large fragments too weakly, to the slab and to each other. A star marks what is adsorbed. Energies are electronic, with no zero-point energy unless they say so. PET-MAD ran with D3 dispersion. The slab is Ir96, with its lowest 64 atoms held, in a cell of 1.03 nm² by 27.5 Å, with a dipole correction. Its k-mesh is 2×2 shifted for structures and 3×3 shifted for energies, which are extrapolated from a Gaussian smearing of 0.2 eV. Each energy had a search for lower electronic states. rev-vdW-DF2's also tested for a magnet, and the other methods have spin only where it found one. In a bond or a structure the slab's atoms are marked (s) and the layer's (l), and z is from the slab's highest atom under the layer alone. Atoms count as bonded within 1.22 times the sum of their covalent radii plus 0.1 Å, and hollows of different stacking aren't told apart. Wavenumbers are with the slab held still, so by the reduced mass the stretch of a bond to one of its atoms is too low, by up to about half where that atom is much the lighter. The layer is held still too, so the stretch of a heavy atom's bond to one of its light atoms can be several times too low. The layer's copies are spectators, and whatever the equation names is added to them. Every structure has that same count, which stay whole on the slab but are arranged anew, and its energy is taken against the layer alone, as its own search arranged it, which needn't be the lowest way. What is added can squeeze the spectators into the rest of a small cell, which can cost more than on a wide face at this coverage. Only a metal atom that is added, bare or in a complex, may bond to spectators, and not if one of its ligands is their like. Any other bond to one counts as another species, and so as another step. Whether such a layer would form, or last at a process's temperature, isn't tested here.", "the_layer_alone_in_rev-vdW-DF2": {"copies_by_their_bonds": {"O to 3 Ir": 8}}, "known_errors": ["Against 9 binding energies of H, O and small molecules on Ru, Rh and Ir, derived from measurements, the mean absolute error was 0.33 eV (29% of the mean size) in rev-vdW-DF2, 0.49 (43%) in r²SCAN+rVV10, 0.33 (29%) in optB88-vdW and 0.29 (25%) in RPBE. In rev-vdW-DF2, all of them were too strong. RPBE's error is mostly that of NH₃ and two alkanes, which it binds too weakly or not at all. In rev-vdW-DF2, 7 differences between them of over 0.2 eV (0.61 on average) were 25% off, and 100% had the right sign. So rev-vdW-DF2 missed our pass mark (0.2 eV and 25%, with differences under 50% off and 85% right in sign). Trends between faces are barely tested. No measured case had a halogen, a precursor or a large ligand, or was on Mo or a compound.", "That check is of clean faces. Among spectators only two values were checked, water's binding among O on Ru and CO's barrier to burning among O on Rh (with 0.44 of a layer, against the measured 0.5), and the mean absolute error was 0.18 eV (20% of the mean size) in rev-vdW-DF2, 0.33 (37%) in r²SCAN+rVV10, 0.18 (21%) in optB88-vdW and 0.27 (30%) in RPBE. These are too few for a pass.", "A lower arrangement may exist. A fragment that is no step's reactant has seldom had such a start.", "Of 161 random states and tops on covered faces, a search twice as long from another seed found one lower by over 0.1 eV for 29 (18%), by 1.12 eV at most, and only a higher one for 25. It found one for 1 of the 2 that had none.", "In 14 random cases with no spin in the narrower cells, VASP's r²SCAN+rVV10 gave the saddles' heights over their two ends within 0.008 eV of this program's on average (1.0% of their mean size), and 0.04 eV at worst."], "search": "The learned potential PET-MAD relaxed 72 starts, and then 32 changes to the lowest. Another learned potential relaxed the lowest again. DFT relaxed 5 of the proposed structures.", "reaction": "Ir(solid) → Ir*", "its_energy_eV": {"covered": {"rev-vdW-DF2": 1.25, "r²SCAN+rVV10": 1.51, "optB88-vdW": 1.12, "RPBE": 0.95, "range": "0.56 eV, 46% of their mean size (0.39 eV without RPBE)", "signs": "agree"}, "clean": {"rev-vdW-DF2": 1.83, "r²SCAN+rVV10": 1.93, "optB88-vdW": 1.73, "RPBE": 1.72}}, "rise_from_the_clean_face_eV": {"rev-vdW-DF2": -0.58, "r²SCAN+rVV10": -0.43, "optB88-vdW": -0.61, "RPBE": -0.76, "range": "0.33 eV, 55% of their mean size (0.18 eV without RPBE)", "signs": "agree"}, "in_rev-vdW-DF2": {"bonded": "Ir to 2 Ir; Ir to a spectator's O (×2)", "bonded_on_the_clean_face": "Ir to 3 Ir", "bonds_to_the_slab_Å": {"Ir1–Ir(s)": [2.56, 2.56]}, "bader_charge_e": 0.84, "work_function_eV": {"the_layer_alone": 6.22, "with_it": 5.99}, "wavenumbers_cm-1": "92 156 251", "to_the_nearest_spectators_Å": ["Ir1–O(l) 1.85", "Ir1–O(l) 1.85", "Ir1–O(l) 4.40"], "structure_Å": "Ir1 0.00 0.00 2.04; Ir(s) -0.65 -1.20 -0.13; Ir(s) 0.72 1.16 -0.13; O(l) -1.60 0.92 1.94; O(l) 1.60 -0.92 1.94; O(l) 3.35 2.74 1.27"}, "run_times": ["a search for a fragment's layers with the learned potential PET-MAD (114 atoms): 1,346 s on 16 vCPUs (AMD EPYC).", "anneals by molecular dynamics, and relaxations with a learned potential, and not DFT (104 atoms): 141 s on one shared H100.", "relaxations with a learned potential, and not DFT, 2 runs (104 to 105 atoms): 1 s each on one shared H100.", "rev-vdW-DF2 relaxation of a slab in our DFT code, 9 runs (104 to 105 atoms): 69 to 685 s each on 16 vCPUs (AMD EPYC, Intel Xeon).", "rev-vdW-DF2 single point on a slab in our DFT code, with a search for lower electronic states, 3 runs (104 to 105 atoms): 40 to 1,966 s each on 16 vCPUs (AMD EPYC, Intel Xeon).", "a search for a fragment's poses with the learned potential PET-MAD (97 atoms): 60 s on 16 vCPUs (AMD EPYC).", "a search for a fragment's poses among spectators with the learned potential PET-MAD (105 atoms): 402 s on 16 vCPUs (Intel Xeon).", "r²SCAN+rVV10 single point on a slab in our DFT code, with a search for lower electronic states, 2 runs (104 to 105 atoms): 213 to 467 s each on 16 vCPUs (AMD EPYC, Intel Xeon).", "optB88-vdW single point on a slab in our DFT code, with a search for lower electronic states, 2 runs (104 to 105 atoms): 60 to 262 s each on 16 vCPUs (AMD EPYC, Intel Xeon).", "RPBE single point on a slab in our DFT code, with a search for lower electronic states, 2 runs (104 to 105 atoms): 47 to 71 s each on 16 vCPUs (AMD EPYC).", "rev-vdW-DF2 force constants of an adsorbate by finite differences in our DFT code (105 atoms): 252 s on 16 vCPUs (AMD EPYC)."]}